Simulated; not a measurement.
{"formula": "YRu2Ga3", "space_group": "Cmcm", "property": "electric field gradients and quadrupole couplings", "method": {"name": "r²SCAN", "program": "dft", "known_error": "In our tests on 74 crystals, 83 quadrupole couplings of various elements lay typically 10% from the measured ones, and within 25% four times in five, though small ones can be far off."}, "notes": ["The gradients are for atoms at rest. Vzz is the tensor's principal value of largest size. A coupling is the size of eQVzz/h, for the isotope's tabulated quadrupole moment Q (Stone, IAEA, INDC(NDS)-0833, 2021). A site's number counts its element's sites in the structure's order."], "caution": "Some of these results are doubtful; see the notes after them.", "structure": {"cell": {"a": 9.259, "b": 7.761, "c": 5.773}, "sites": [["Y", "4c", 0, 0.1426, 0.25], ["Ru", "8e", 0.2812, 0, 0], ["Ga", "4c", 0, 0.521, 0.25], ["Ga", "8g", 0.1747, 0.7763, 0.25]], "relaxed_in": "r²SCAN", "starting_structure": "a calculated one from the Alexandria database"}, "values": {"sites": {"Y": {"Vzz_1e21_V_per_m2": -6.68, "asymmetry": 0.08}, "Ru": {"Vzz_1e21_V_per_m2": -7.89, "asymmetry": 0.85, "isotope": "101Ru", "quadrupole_coupling_size_MHz": 87.8, "highest_NQR_line_MHz": 23.8}, "Ga1": {"Vzz_1e21_V_per_m2": -10.7, "asymmetry": 0.99, "isotope": "69Ga", "quadrupole_coupling_size_MHz": 44.3, "highest_NQR_line_MHz": 25.5}, "Ga2": {"Vzz_1e21_V_per_m2": 8.78, "asymmetry": 0.94, "Vzz_axis": "at 73° to its shortest bond (to Ru)", "isotope": "69Ga", "quadrupole_coupling_size_MHz": 36.3, "highest_NQR_line_MHz": 20.6}}}, "ground_state": {"method": "r²SCAN", "program": "dft", "energy_above_hull_meV_per_atom": 43, "magnetic_order": "none"}, "notes_on_the_results": {"notes": ["By Löwdin's projections, Ga1's p orbital along the axis of Vzz holds 0.81 electrons, and the two across it 0.70 each on average; Ga2's p orbital along the axis of Vzz holds 0.69 electrons, and the two across it 0.77 each on average. These counts move charge from anions to cations, so they compare only between sites with like neighbours, and to about 0.03 electron. In our tests an imbalance of under 0.2 electron followed the gradient poorly.", "At Y and Ru, a coarser mesh of k-points may change the gradient by up to a quarter, or by 0.04 × 10²¹ V/m² where it is small.", "Where the asymmetry is near 1, Vzz's sign and axis say little."]}, "run_times": {"this_property": ["r²SCAN single point with electric field gradients, 2 runs (12 atoms): 11 s (448 k-points) and 20 s (896 k-points) on 16 vCPUs (AMD EPYC).", "r²SCAN single point (12 atoms, 448 k-points): 13 s on 16 vCPUs (AMD EPYC).", "Together these used 12 vCPU-minutes."]}}